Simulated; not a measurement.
{"formula": "La6Mg2ON", "space_group": "Fm-3m", "property": "Bader charges", "method": {"name": "r²SCAN+rVV10, with Bader's analysis of the density", "program": "our DFT code", "known_error": "In our tests on over 100 crystals, our DFT code's and VASP's mean charges of an element differed by 0.01 e in the median, and by about 0.3 e at most, in perchlorates, where our DFT code's match a calculation with all the electrons."}, "notes": ["A Bader charge is not an oxidation state: in a salt it's usually smaller, and in an alloy it also counts how the atoms share the space.", "Our own script averages the atoms' charges, and gives any maximum of the density on a bond between two like atoms of a non-metal or metalloid to those atoms.", "Electrons between the atoms, as in an electride, count as an atom's unless the density has a maximum there."], "structure": {"cell": {"a": 10.259}, "sites": [["La", "24e", 0.2522, 0, 0], ["Mg", "8c", 0.25, 0.25, 0.25], ["O", "4a", 0, 0, 0], ["N", "4b", 0.5, 0.5, 0.5]], "relaxed_in": "r²SCAN+rVV10", "starting_structure": "a calculated one from the Alexandria database"}, "values": {"mean_charges_e": {"La": 0.83, "Mg": -0.8, "O": -1.48, "N": -1.87}, "mean_basin_volumes_Å3": {"La": 29.6, "Mg": 32.2, "O": 13.3, "N": 14.7}}, "ground_state": {"method": "r²SCAN+rVV10", "program": "our DFT code", "energy_above_hull_meV_per_atom": 0, "magnetic_order": "none"}, "run_times": {"this_property": ["Our DFT code, r²SCAN+rVV10 single point with Bader charges (10 atoms, 7×7×7 k-mesh): 24 s on 4 vCPUs (AMD EPYC)."]}}